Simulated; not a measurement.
{"formula": "Ca3AsN", "space_group": "Pnma", "property": "refractive index and optical absorption", "method": {"name": "r²SCAN by independent particles, moved to HSE06's gap, without excitons, local fields, phonons or spin–orbit coupling", "program": "dft", "known_error": "In our tests on 54 crystals with direct gaps over 1.2 eV, it missed the refractive index measured below the gap by 3% on average, while Abbe numbers were about a quarter too high, and absorption near the edge was often only half the measured."}, "notes": ["The onsets share the error of HSE06's gap. In our tests on 150 semiconductors to which it gave 1 to 4 eV, HSE06 missed the measured gap by 0.3 eV on average, and was up to about 1 eV too narrow in ionic ones.", "The remaining notes are on the crystal's structure and ground state.", "The gap in r²SCAN is typically 20 to 30% too narrow, by our tests."], "caution": "Some of these results are doubtful; see the notes after them.", "values": {"refractive_index_at_long_wavelengths": 2.64, "electronic_permittivity": 6.96, "refractive_index_at_589_nm": 2.98, "refractive_index_at_589_nm_by_polarisation": {"along a": 2.99, "along b": 2.98, "along c": 2.98}, "birefringence_at_long_wavelengths": 0.007, "birefringence_at_589_nm": 0.016, "abbe_number": null, "onset_of_direct_absorption_at_1_per_μm_eV": 1.79, "onset_above_band_gap_eV": 0.09, "onset_of_direct_absorption_at_10_per_μm_eV": 2.85, "direct_absorption_at_589_nm_per_μm": 3.0, "efficiency_of_an_ideal_solar_cell_0.5_μm_thick_by_direct_absorption_percent": 25.1}, "structure": {"cell": {"a": 6.699, "b": 9.502, "c": 6.701}, "sites": [["Ca", "4c", 0.0062, 0.25, 0.0396], ["Ca", "8d", 0.2186, 0.0204, 0.7186], ["As", "4c", 0.4835, 0.25, -0.0018], ["N", "4a", 0, 0, 0]], "relaxed_in": "r²SCAN", "starting_structure": "a measured one from the Crystallography Open Database"}, "ground_state": {"method": "r²SCAN", "program": "dft", "energy_above_hull_meV_per_atom": 0, "magnetic_order": "none"}, "notes_on_the_results": {"notes": ["Every transition is moved up by 0.44 eV, which makes the least direct gap 1.70 eV, as in HSE06. That is also its band gap.", "The transition across r²SCAN's least direct gap, at Γ, is weak: its Kane energy 2|p|²/m is 0.11 eV, as a mean over polarisations (0.33 along a, 0.00 along b and 0.00 along c). The first transition at that point whose mean Kane energy is 1 eV or more lies 0.05 eV higher.", "The polarisations' onsets lie close together: their spread, from where one reaches 1 per μm to where all do, is 0.01 eV.", "Up to 9 eV, the mean ε₂, smoothed, has peaks of 11 at 4.5 eV, 11 at 5.2 eV and 4.4 at 8.5 eV.", "Light of 589 nm lies above the direct gap, so the index there is the real part of a complex one, which we haven't tested and which can change fast with the wavelength. The mean index rises by 0.2057 from 656 to 486 nm, for an Abbe number of 9.7, which doesn't count, since the crystal absorbs at or near those wavelengths.", "Sunlight (AM1.5G) offers 22.4 mA/cm² above the band gap of 1.70 eV, of which a film 500 nm thick on a mirror, with no reflection at its front, absorbs 19.5. With only the radiative loss of a perfect absorber with that gap, a film's efficiency would be 25.1%."]}, "run_times": {"this_property": ["HSE06 single point (20 atoms, 32 k-points): 76 s on 32 vCPUs (Intel Xeon).", "r²SCAN single point with independent-particle optics, 2 runs (20 atoms, 36 k-points): 22 s (1 k-point for the optics, 89 empty bands) and 9.9 min (141 empty bands) on 4 vCPUs (AMD EPYC).", "Together these used 82 vCPU-minutes."]}}